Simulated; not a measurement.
{"series": "on amorphous SiO₂ with 4.1 OH per nm²: first HfL₄ binds at O–H and loses L as HL; then the grafted group loses L as HL to another O–H; and in this step the grafted group loses L as HL to another O–H", "what_changes": "the ligand L", "about": "These values are gathered from the members' own records, and the series may have further members that aren't given here. A pair of members is compared in the methods that have both. The methods disagree on it if two put it in opposite orders, each by more than any stated margin, and it's otherwise too close to tell if one is within that margin. Signs are counted likewise. A percentage is null where the mean size is within the margin. Agreement between methods doesn't show that they're right.", "quantities": [{"quantity": "the reaction energy, in eV", "methods_and_checks": ["Plane-wave PAW DFT on slabs in the DFT code, with no zero-point terms. A learned potential proposed the structures, r²SCAN+rVV10 converged them, and any other method is a single point on those. This sort of step missed our check against measurements. Against 4 measured apparent activation energies, of silanes with silica's OH and of water with Al–CH₃, with zero-point terms added, r²SCAN+rVV10 was off by 0.27 eV on average (31% of their mean size), and too low in 2. On the same structures the error was 0.26 eV (30%) in HSE06-D3(BJ), 0.28 eV (33%) in rev-vdW-DF2, 0.48 eV (56%) in RPBE. Of 5 differences over 0.3 eV between those cases, r²SCAN+rVV10 had the right sign in 3, and was off by 0.45 eV (55%) on average. One reference was measured in supercritical CO₂, and one is our slope through two measured rates. No barrier of a metal precursor, or on a nitride, was checked. As a rough test of energies, one molecule's ligand exchanges in r²SCAN+rVV10 released this share of a whole cycle's measured heat, which includes the film's condensation: 72% for Al₂O₃. RPBE has no dispersion term, so can put a state that dispersion binds, as it does a large adsorbed molecule, far too high. The methods' agreement is therefore also counted without it."], "members": [{"member": "Cl", "note": "Its first exchange was kept to paired silanols, and so may be at another site than that exchange's own record has. It lies at whichever site of one amorphous patch its own search chose, so a difference from another member can be that of their sites.", "r²SCAN+rVV10": 1.32, "HSE06-D3(BJ)": 1.3, "rev-vdW-DF2": 1.17, "RPBE": 0.86, "ωB97M-V": 1.27}, {"member": "NEtMe", "note": "Its own record lists a doubt. Its step draws two distant sites together, and its energies may be far lower at a closer pair. Its first exchange was kept to paired silanols, and so may be at another site than that exchange's own record has. It lies at whichever site of one amorphous patch its own search chose, so a difference from another member can be that of their sites.", "r²SCAN+rVV10": 0.13, "HSE06-D3(BJ)": 0.25, "rev-vdW-DF2": 0.14, "RPBE": -0.63, "ωB97M-V": 0.11}], "agreement": {"margin": 0.03, "all methods but RPBE": {"on_each_member's_sign": {"agree": 2, "disagree": 0}, "on_each_pair's_order": {"agree": 1, "disagree": 0}}, "all methods": {"on_each_member's_sign": {"agree": 1, "disagree": 1}, "on_each_pair's_order": {"agree": 1, "disagree": 0}}, "HSE06-D3(BJ) against r²SCAN+rVV10": {"on_each_member's_sign": {"agree": 2, "disagree": 0}, "on_each_pair's_order": {"agree": 1, "disagree": 0}, "mean_difference": 0.05, "mean_absolute_difference_as_percent_of_the_mean_size": 9.7, "mean_absolute_difference_in_changes_between_members_as_percent_of_their_mean_size": 11.8}, "rev-vdW-DF2 against r²SCAN+rVV10": {"on_each_member's_sign": {"agree": 2, "disagree": 0}, "on_each_pair's_order": {"agree": 1, "disagree": 0}, "mean_difference": -0.07, "mean_absolute_difference_as_percent_of_the_mean_size": 11.0, "mean_absolute_difference_in_changes_between_members_as_percent_of_their_mean_size": 13.4}, "ωB97M-V against r²SCAN+rVV10": {"on_each_member's_sign": {"agree": 2, "disagree": 0}, "on_each_pair's_order": {"agree": 1, "disagree": 0}, "mean_difference": -0.035, "mean_absolute_difference_as_percent_of_the_mean_size": 4.8, "mean_absolute_difference_in_changes_between_members_as_percent_of_their_mean_size": 2.5}, "RPBE against r²SCAN+rVV10": {"on_each_member's_sign": {"agree": 1, "disagree": 1}, "on_each_pair's_order": {"agree": 1, "disagree": 0}, "mean_difference": -0.61, "mean_absolute_difference_as_percent_of_the_mean_size": 84.1, "mean_absolute_difference_in_changes_between_members_as_percent_of_their_mean_size": 25.2}}}]}